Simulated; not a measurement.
{"formula": "Fr2AgScF6", "space_group": "Fm-3m", "property": "relaxed structure and formation energy", "method": {"name": "r²SCAN", "program": "dft", "known_error": "On oxides and halides in our tests, it missed measured formation enthalpies by 0.07 eV per atom and volumes by 1% on average."}, "notes": ["A learned potential took the relaxation's first steps, and DFT finished it. No distortion of lower symmetry was looked for, except any that an order of spins or orbitals brings, so the crystal may be unstable against one.", "The values with spin–orbit coupling rest on a further run, with no atom moved. All the others leave it out.", "The hull is built from a list of measured and predicted phases of these elements, in the same method. Most of those were relaxed by a learned potential and then loosely by DFT, which in a few left the potential's cell as it was.", "Our list of phases has no other structure of this formula, so none was compared.", "Nearly all the compounds of Fr from which the hull is built are copies of like elements' compounds, so a missing competing phase is likelier than usual.", "Francium has no stable isotope, so this crystal is radioactive.", "r²SCAN puts Cu's and Ag's filled d levels too high, so such a compound's gap is typically 1 to 2 eV too narrow, and can close."], "values": {"formation_energy_eV_per_atom": -3.172, "energy_above_hull_meV_per_atom": 0, "band_gap_eV": 4.11, "gap_is_direct": false, "least_direct_gap_eV": 4.33, "density_g_per_cm3": 6.36, "volume_Å3_per_atom": 18.62, "magnetic_order": "none", "formation_energy_with_spin_orbit_eV_per_atom": -3.171, "band_gap_with_spin_orbit_eV": 4.04, "least_direct_gap_with_spin_orbit_eV": 4.25, "dimensions_of_bonding": 3, "is_polar": false, "nearest_neighbours_Å": {"Sc–F": 2.03, "Ag–F": 2.5, "Fr–F": 3.21}, "neighbours": {"Fr": "12 F at 3.21 Å [FrF₁₂ cuboctahedron]", "Ag": "6 F at 2.50 Å [AgF₆ octahedron]", "Sc": "6 F at 2.03 Å [ScF₆ octahedron]", "F": "1 Sc at 2.03 Å, 1 Ag at 2.50 Å (Sc–F–Ag 180°) and 4 Fr at 3.21 Å"}, "shortest_distances_of_other_pairs_Å": {"Fr–Ag": 3.93, "Fr–Sc": 3.93}, "lowest_mixture_of_other_formulas": [{"formula": "Fr2ScF5", "space_group": "P4/mmm", "share_of_atoms": 0.8, "formation_energy_eV_per_atom": -3.639, "structure_is_by_analogy": true}, {"formula": "AgF", "space_group": "P6_3/mmc", "share_of_atoms": 0.2, "formation_energy_eV_per_atom": -1.159, "structure_is_from": "our own calculations"}], "energy_above_that_mixture_meV_per_atom": -28}, "structure": {"cell": {"a": 9.065}, "sites": [["Fr", "8c", 0.25, 0.25, 0.25], ["Ag", "4a", 0, 0, 0], ["Sc", "4b", 0.5, 0.5, 0.5], ["F", "24e", 0.2761, 0, 0]], "relaxed_in": "r²SCAN", "before_relaxation": {"source": "a guess, made by putting other elements into another crystal's structure, with its cell estimated from like compounds, by learned potentials and a fit to DFT's volumes", "space_group": "Fm-3m", "cell": {"a": 9.111}, "sites": [["Fr", "8c", 0.25, 0.25, 0.25], ["Ag", "4a", 0, 0, 0], ["Sc", "4b", 0.5, 0.5, 0.5], ["F", "24e", 0.2747, 0, 0]]}}, "notes_on_the_results": {"notes": ["Through its 6 F, Ag shares corners with 6 Sc. Through its 6 F, Sc shares corners with 6 Ag. That count leaves out Fr.", "The formation energy is relative to bcc Fr (a calculated form, as the solid has never been made), fcc Ag, hcp Sc (ferromagnetic in r²SCAN, unlike the real metal; the moments lower that metal by about 40 meV per Sc atom) and F₂ molecules.", "The AgF in the mixture lies 20 meV per atom below a measured form, which is in space group Fm-3m (COD 9008598).", "The relaxed crystal is itself among the listed phases, one built by analogy with a form of Cs₂AgScF₆.", "No moments survive from a start with parallel spins.", "The band gap is indirect, from L to Γ. The least direct gap lies at Γ."]}, "run_times": {"relaxation_and_ground_state": ["The learned potential PET-MAD, first guess at the structure, which DFT may not use (10 atoms): 13 s on 4 vCPUs (AMD EPYC).", "r²SCAN single point, 3 runs (10 atoms): from 5 s (3×3×3 k-mesh) to 18 s (4×4×4 k-mesh, spin-polarised) on 4 vCPUs (Intel Xeon), summing to 32 s.", "r²SCAN relaxation (10 atoms, 4×4×4 k-mesh, 5 steps): 23 s on 4 vCPUs (Intel Xeon).", "r²SCAN single point with band energies, 2 runs (10 atoms, 4×4×4 k-mesh): 9 s (bands at 32 k-points) and 11 s (bands at 12 k-points) on 4 vCPUs (Intel Xeon).", "r²SCAN+SOC single point with band energies (10 atoms, 3×3×3 k-mesh, bands at 7 k-points): 45 s on 4 vCPUs (Intel Xeon).", "Together these used 8.9 vCPU-minutes."]}}